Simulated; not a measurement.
{"compound": "Hf(C6H10NO)2(NEt2)2", "formula": "C20H40HfN4O2", "g_per_mol": 547.1, "ligands_with_charges_guessed_from_their_bond_lengths": {"C6H10NO": "CN=C(C)C=C(C)[O-], bound by 1 N and 1 O in the start", "NEt2": "CC[N-]CC, bound by 1 N in the start"}, "crystal": "This packing is hypothetical. The start is the measured structure of Zr(C6H10NO)2(NEt2)2 (at 183 K, Pier Luigi Franceschini et al., 2003, doi:10.1021/ic034328f; COD 4312383), with its Zr replaced by Hf. A real crystal of the compound, if there is one, may pack or join in another way, which would probably make it less volatile. As it's used here, it's in C2/c and is made of molecules, with 2 C20H40HfN4O2 in a primitive cell.", "method": "Plane-wave PAW DFT in VASP 6.6.1, at 520 eV, without spin–orbit coupling. rev-vdW-DF2 relaxed the crystal, with its cell and in its starting symmetry unless a mode at Γ proved clearly unstable, and the free molecule. r²SCAN-D4, r²SCAN+rVV10 and, in all but the dearest crystals, PBE0-D4 are single points on those structures. The compound is taken to stay this crystal and to evaporate whole: melting, other crystal forms, the loss of a ligand and decomposition weren't calculated, so a value doesn't show that it can be sublimed. Each molecule is in a cube that keeps it over 9 Å from its images, with a dipole correction. The crystal's k-mesh is 2×2×1 for its energies, in a primitive cell of 9.0×9.0×16.7 Å, and repeats over at least 10.5 Å for its relaxation. PBE0's exact exchange is cut off at 7 Å in both phases. No larger or smaller molecule was tried in the vapour. Every method shares rev-vdW-DF2's harmonic vibrations. The crystal has no thermal expansion or disorder, which overstates the entropy of sublimation and the pressure. The gas is ideal, with one conformer and any mirror image. Above its melting point the real pressure is the liquid's, which is lower. The vibrations come from finite differences, of 0.007 Å in the gas and 0.007 Å in the crystal, in a cell of 402 atoms at one k-point, with Phonopy and no dipole–dipole correction. Imaginary modes count as real, and none as under 8 cm⁻¹. By our own approximation, each group that can turn has a weak further spring, so that its entropy tends to a free rotor's and doesn't grow without limit.", "known_errors": ["In a check against measurements, rev-vdW-DF2 met our marks for enthalpies and temperatures, but missed our mark for changes between like compounds. They're mostly halides, carbonyls, cyclopentadienyls and β-diketonates, with no amide or alkoxide. Some vibrations, single points and gases' shapes were redone after its first scores.", "On 69 measured crystals the enthalpy's mean error was 13% in rev-vdW-DF2, 13% in r²SCAN-D4, 19% in r²SCAN+rVV10 and 11% in PBE0-D4, with biases of +8%, +3%, +17% and +3%. Part of that is the measurements', as two of one compound differ by 13% on average, in the 39 that have several. In rev-vdW-DF2 the change between 92 like pairs was off by 14 kJ/mol (81% of its mean size), with the right sign in 40 of the 53 changes of 10 kJ/mol or more.", "On 29, the kelvins at which a measured pressure is reached were off by 8%, 12%, 8% and 12%, in that order of methods, and the pressures by a mean 1.0, 1.6, 1.0 and 1.7 powers of ten. For the 16 metal-organics, hypothetical packings included, log10 of the calculated pressure over the measured one averaged +1.2, +1.9, +0.1 and +2.4, and 9 M(acac)3's entropies of sublimation were 12 to 20% too high, which r²SCAN+rVV10's high enthalpies offset.", "Hypothetical packings were off by 24% in 25 enthalpies and 15% in 6 temperatures, in rev-vdW-DF2. The worst temperature, ZrBr4's, was off by -44%.", "A second DFT program, our DFT code, repeated 44 early crystals' static energies on the same structures. It differed by a mean 1.5% in r²SCAN+rVV10, but was always lower in rev-vdW-DF2: by 4 to 7% for compounds with carbon, and by up to 18% for halides.", "In small crystals, 680 eV (six tested) or finer grids (five) moved the static energies by 0.6% at most. Another 3 Å on the least vacuum and the mesh's least repeat (eleven) moved them by up to 0.3%, or 2% in SbI3. A larger cell for the vibrations moved six crystals' entropies by up to 1.6%, and their lowest optical modes by up to 7%, but in 39 whose first cell had forces of over 0.04 eV/Å it moved the entropy by up to 6%, and in 17 of those a low mode by 10 to 58%. ", "For a random 30 early molecules of over 35 atoms, a longer search of the gas's shapes, from another seed, gained at most 0.6 kJ/mol (0.3% of the static energy). "], "spin": {"net_unpaired_electrons": "0", "about": "The lowest that was found in r²SCAN, for the molecule in its starting shape. It's held in both phases, with the crystal's molecules parallel.", "others_in_kJ_per_mol_above_it": {"2": 272}}, "sublimation": [{"change": "Hf(C6H10NO)2(NEt2)2, crystal → Hf(C6H10NO)2(NEt2)2, gas", "static_energy_kJ_per_mol": {"rev-vdW-DF2": 134.9, "r²SCAN-D4": 119.8, "r²SCAN+rVV10": 140.4, "PBE0-D4": 111.3, "range": "29.1 kJ/mol, 23% of their mean size"}, "enthalpy_at_298_K_kJ_per_mol": {"rev-vdW-DF2": 132.0, "r²SCAN-D4": 116.9, "r²SCAN+rVV10": 137.5, "PBE0-D4": 108.4, "range": "29.1 kJ/mol, 24% of their mean size"}, "entropy_at_298_K_and_1_bar_J_per_mol_K": 259, "zero_point_change_kJ_per_mol": -3.2}], "vapour_pressure_over_the_crystal": {"°C": [25, 100, 150, 200], "log10_Pa": {"rev-vdW-DF2": [0.0], "r²SCAN-D4": [-2.0, 2.1, 4.1, 5.6], "r²SCAN+rVV10": [-5.6, -0.7, 1.5, 3.3], "PBE0-D4": [-0.5, 3.3, 5.1, 6.5]}, "K_at_which_it_is_133_Pa_(1_Torr)": {"rev-vdW-DF2": 421, "r²SCAN-D4": 373, "r²SCAN+rVV10": 439, "PBE0-D4": 345, "range": "94 K, 24% of their mean size"}}, "parts_of_the_first_static_energy_kJ_per_mol": {"parting_the_rigid_molecules_in_rev-vdW-DF2": 140.5, "their_relaxing_in_the_gas_in_rev-vdW-DF2": -5.6, "the_D4_term_of_r²SCAN-D4": 82.4, "the_D4_term_of_PBE0-D4": 129.7}, "in_rev-vdW-DF2": {"mean_bonds_Å": {"relaxed_crystal": {"Hf–O": 2.06, "Hf–N": 2.21}, "gas": {"Hf–O": 2.064, "Hf–N": 2.21}}, "crystal": {"density_g_per_cm3": 1.509, "short_contacts_between_molecules_Å": {"C···H": 2.76, "H···H": 2.23, "C···C": 3.41}, "lowest_optical_modes_at_Γ_cm-1": "20 27 31 32 38 40 45 47 48 52 59 63", "space_group": "C2/c", "hall_symbol": "-C 2yc", "cell_Å_and_degrees": [9.447, 15.269, 16.714, 90.0, 93.107, 90.0], "fractional_sites": "Hf 0.5000 0.8658 0.2500; O 0.6601 0.8917 0.1745; N 0.3950 0.9747 0.1676; N 0.3994 0.7730 0.1761; C 0.6076 0.0255 0.1075; C 0.6983 0.9585 0.1313; C 0.4592 0.0303 0.1211; C 0.8500 0.9563 0.1083; C 0.3769 0.1022 0.0777; C 0.2400 0.9796 0.1672; C 0.6679 0.2141 0.2173; C 0.4963 0.7132 0.0513; C 0.3266 0.6983 0.2101; C 0.3879 0.7735 0.0888; H 0.6504 0.0771 0.0706; H 0.9213 0.9627 0.1626; H 0.8744 0.0090 0.0663; H 0.8732 0.8923 0.0814; H 0.3270 0.1458 0.1207; H 0.2906 0.0751 0.0383; H 0.4454 0.1415 0.0408; H 0.2030 0.0424 0.1919; H 0.2006 0.9258 0.2034; H 0.1913 0.9728 0.1058; H 0.6507 0.2674 0.2602; H 0.6149 0.1545 0.2378; H 0.6156 0.2325 0.1591; H 0.6048 0.7375 0.0653; H 0.4781 0.7097 0.9855; H 0.4898 0.6460 0.0750; H 0.3761 0.6847 0.2703; H 0.8416 0.1384 0.1738; H 0.4032 0.8411 0.0671; H 0.2794 0.7540 0.0666"}, "gas": {"Hf(C6H10NO)2(NEt2)2": {"search": "The learned potential OrbMol-v2 relaxed 40 shaken starts, with any groups turned, and no other isomer tried. DFT relaxed the shape that it has in the crystal's start, and the potential's lowest. They ended within 0.3 kJ/mol.", "ligand_atoms_at_bonding_distance": "Hf has 4 N and 2 O", "dipole_D": 5.0, "symmetry_within_0.3_Å": {"symmetry_number": 2, "is_chiral": true}, "lowest_modes_cm-1": "30 37 37 41 46 46 57 63 67 79 79 90", "structure_Å": "Hf -0.295 -0.039 0.050; O -0.302 1.471 -1.357; O 0.536 -1.440 1.317; N 1.438 1.331 0.841; N 1.375 -0.960 -1.318; N -1.598 0.913 1.351; N -1.664 -1.344 -0.798; C 1.794 2.566 -1.209; C 2.676 -1.976 0.451; C 0.604 2.277 -1.848; C 1.725 -1.969 1.453; C 2.143 2.188 0.129; C 2.464 -1.579 -0.910; C 0.245 2.907 -3.164; C 1.983 -2.613 2.786; C 3.348 2.878 0.723; C 3.545 -1.968 -1.893; C 1.779 1.186 2.257; C 1.190 -0.794 -2.760; C -1.997 -0.097 3.606; C -2.820 3.008 0.756; C -3.014 -0.565 -2.756; C -2.056 -3.652 0.071; C -2.531 0.162 2.192; C -1.678 2.359 1.549; C -2.977 -0.890 -1.258; C -1.436 -2.771 -1.021; H 2.469 3.258 -1.712; H 3.629 -2.453 0.678; H 0.059 2.123 -3.916; H 1.027 3.583 -3.531; H -0.697 3.470 -3.053; H 1.860 -1.870 3.591; H 2.986 -3.053 2.850; H 1.231 -3.399 2.962; H 4.042 2.149 1.171; H 3.047 3.566 1.531; H 3.887 3.460 -0.034; H 3.848 -1.107 -2.509; H 3.182 -2.743 -2.587; H 4.428 -2.361 -1.376; H 2.761 0.696 2.395; H 1.014 0.571 2.745; H 1.810 2.161 2.774; H 1.916 -0.078 -3.188; H 0.178 -0.413 -2.947; H 1.297 -1.751 -3.301; H -1.087 -0.715 3.558; H -2.744 -0.626 4.220; H -1.747 0.846 4.119; H -2.662 2.849 -0.323; H -2.870 4.093 0.949; H -3.795 2.573 1.026; H -2.325 0.265 -2.980; H -4.028 -0.269 -3.072; H -2.714 -1.436 -3.362; H -1.602 -3.412 1.046; H -3.142 -3.489 0.151; H -1.890 -4.722 -0.141; H -2.739 -0.809 1.706; H -3.505 0.691 2.260; H -0.725 2.818 1.233; H -1.794 2.602 2.627; H -3.254 0.017 -0.690; H -3.753 -1.650 -1.029; H -0.349 -2.960 -1.051; H -1.830 -3.081 -2.012"}}}, "run_times": ["r²SCAN single point on a molecule, to choose its spin, in VASP, 2 runs (67 atoms): 53 to 927 s each on 32 vCPUs (AMD EPYC).", "rev-vdW-DF2 relaxation of a crystal and its cell in VASP (134 atoms): 1,573 s on 16 vCPUs (Intel Xeon).", "rev-vdW-DF2 force constants of a crystal by finite differences in VASP, 26 runs (402 atoms): 1,580 to 8,193 s each on 32 vCPUs (AMD EPYC, Intel Xeon).", "phonons and free energies from the force constants, in Phonopy (134 atoms): 4 s on 4 vCPUs (AMD EPYC).", "single points on a crystal, up to r²SCAN+rVV10, in VASP (134 atoms): 880 s on 16 vCPUs (AMD EPYC).", "single points on a crystal, up to PBE0, in VASP (134 atoms): 2,832 s on 16 vCPUs (AMD EPYC).", "rev-vdW-DF2 single point on a molecule in its crystal's shape, in VASP (67 atoms): 217 s on 32 vCPUs (AMD EPYC).", "a search of a molecule's shapes, with the learned potential OrbMol-v2 (67 atoms): 293 s on 8 vCPUs (AMD EPYC).", "rev-vdW-DF2 relaxation of a molecule in VASP, 2 runs (67 atoms): 621 to 780 s each on 32 vCPUs (AMD EPYC).", "rev-vdW-DF2 force constants of a molecule by finite differences in VASP, 8 runs (67 atoms): 751 to 2,172 s each on 32 vCPUs (AMD EPYC, Intel Xeon).", "single points on a molecule, up to r²SCAN+rVV10, in VASP (67 atoms): 399 s on 32 vCPUs (Intel Xeon).", "single points on a molecule, up to PBE0, in VASP (67 atoms): 205 s on 32 vCPUs (Intel Xeon)."]}